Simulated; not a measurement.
{"material": "Ta₂B on InGaP₂(110)", "family": "metallic compounds on III–V and II–VI semiconductors", "design": {"semiconductor": "InGaP2", "face": "(110)", "contact": "Ta2B"}, "name": "Ta₂B on InGaP₂(110)", "semiconductor": "InGaP2", "semiconductor_face": "(110)", "contact": "Ta2B", "contact_structure": "relaxed from COD 1511330", "contact_space_group": "I4/mcm", "spin": "none, so any magnetic order is left out", "terminating_element": null, "segregated_element": null, "method": "Periodic cells of alternating semiconductor and contact, each with two interfaces and its own orientation of the contact, which takes the strain. The learned potential PET-MAD chose each cell's endings and arrangement. Our DFT code then relaxed all but the semiconductor's middle in r²SCAN (PAW, 480 eV). A barrier joins r²SCAN's Fermi level to the bulk's HSE06 band edges through the electrostatic potential in that middle, with spin–orbit coupling in the valence edge. It and the interface energy are means of the cell's two interfaces. The interface energy is against the bulk semiconductor and the strained contact, whose strain energy is the learned potential's, at the chemical potentials given, which are in the middle of any range that is left free, and against the pure element for any added atoms. That with no reservoir has each cell at the potentials that favour it least, of those that the two crystals allow with the difference between the two mixed elements held as given. A relaxation has settled once its forces are under 0.12 eV/Å and the next step promises under 0.03 eV, or once they are under 0.35 eV/Å and two steps have gained under 0.03 eV.", "check_against_measurements": {"summary": "This method failed its comparison with measurements on such contacts. Against 47 published barriers of cleanly laid contacts on III–V crystals, nearly all pure metals and two on an antimony-covered face, it was 0.30 eV off (root mean square), and 0.19 eV too low on average. The difference between two contacts on one crystal was 0.22 eV off, which is worse than the 0.17 eV of predicting none, though the difference between two semiconductors under one metal did beat that. These compounds, the ordered alloys and interface energies are unchecked. So these values are this method's, and aren't known to be a real contact's.", "properties": {}}, "notes": ["every interface is clean and at 0 K; the search lets the outer 3 to 4 Å of each crystal mix, which for a reactive metal can take up most or all of the contact, as that may be only 11 Å thick", "the search is short and can miss the lowest arrangement, and the barriers have no image lowering or band bending", "the k-mesh is shifted to leave out the zone's centre, so states at a band's very edge aren't sampled; a negative barrier means that the Fermi level lies in the band, and its size is rough", "VASP supplied the band edges' small steps from the k-mesh to the true extrema, and the spin–orbit shift", "the two mixed elements' chemical potentials differ as the energies of formation of InP and GaP do, or as nearly as the contact allows", "InGaP₂ is an ordered crystal, which stands for the alloy with equal parts"], "caution": "Some of these results are doubtful; see the notes after them.", "electron_barrier_eV": 0.71, "hole_barrier_eV": 1.02, "hse06_band_gap_eV": 1.73, "interface_energy_J_per_m2": 0.96, "interface_energy_with_no_reservoir_J_per_m2": 1.49, "values_are": "means over the cells", "cells_without_a_result": 0, "barrier_standard_error_eV": 0.16, "barrier_standard_error_is": "from these cells' scatter", "chemical_potentials_against_the_elements_eV": {"In": -0.35, "Ga": -0.64, "P": -0.35, "Ta": -0.44, "B": -0.88}, "cells": [{"contact_face": "(101)", "contact_strains_percent": [5.9, -1.3], "area_angstrom2": 45.7, "formula": "B15Ga12In10P26Ta32", "electron_barrier_eV": 0.56, "hole_barrier_eV": 1.18, "interface_energy_J_per_m2": 0.86, "k_mesh": [6, 4, 1], "largest_force_eV_per_angstrom": 0.056, "relaxation_settled": true, "thickest_mixed_layer_angstrom": 0.3, "contact_atoms": 47, "contact_atoms_over_3.6_angstrom_from_the_semiconductors": 28, "structure_from_the_learned_potential": {"lattice_angstrom": [[0.0, 5.714, 0.0], [-8.004, 0.0, 0.0], [0.641, 1.17, 37.963]], "species": ["Ta", "Ta", "B", "Ta", "B", "Ta", "B", "Ta", "Ta", "P", "Ta", "Ta", "P", "P", "P", "Ga", "Ga", "In", "In", "P", "P", "Ga", "P", "Ga", "P", "P", "In", "P", "In", "Ga", "P", "Ga", "P", "P", "In", "P", "In", "Ga", "P", "Ga", "P", "P", "In", "P", "In", "Ga", "P", "Ga", "P", "P", "P", "In", "In", "Ga", "Ga", "P", "P", "P", "P", "Ta", "Ta", "Ta", "Ta", "B", "B", "Ta", "Ta", "B", "B", "Ta", "Ta", "Ta", "Ta", "B", "B", "Ta", "Ta", "Ta", "Ta", "B", "B", "Ta", "Ta", "Ta", "Ta", "B", "B", "Ta", "Ta", "Ta", "Ta", "B", "B", "Ta", "Ta"], "cartesian_positions_angstrom": [[-0.938, 1.639, -14.692], [-4.957, 4.515, -14.645], [-2.656, 3.478, -14.196], [-0.187, 4.379, -14.142], [-6.73, 0.612, -14.144], [-4.187, 1.474, -14.02], [-0.016, 0.625, -12.8], [-2.506, 5.412, -12.633], [-6.608, 2.494, -12.615], [-4.101, 3.424, -12.429], [-1.671, 2.53, -12.204], [-5.801, 5.43, -12.125], [-0.094, 4.394, -11.576], [-6.104, 1.492, -10.217], [-2.051, 1.277, -10.087], [-4.042, 5.688, -10.047], [-7.998, 5.878, -9.674], [-2.043, 2.861, -8.028], [-5.946, 2.842, -8.025], [-4.013, 4.446, -8.021], [-7.986, 4.347, -7.918], [-4.002, 0.0, -6.003], [-6.003, 1.308, -6.003], [0.0, 0.0, -6.003], [-2.001, 1.308, -6.003], [-4.002, 4.406, -4.002], [-6.003, 2.857, -4.002], [0.0, 4.406, -4.002], [-2.001, 2.857, -4.002], [-4.002, 0.0, -2.001], [-6.003, 1.308, -2.001], [0.0, 0.0, -2.001], [-2.001, 1.308, -2.001], [-4.002, 4.406, 0.0], [-6.003, 2.857, 0.0], [0.0, 4.406, 0.0], [-2.001, 2.857, 0.0], [-4.002, 0.0, 2.001], [-6.003, 1.308, 2.001], [0.0, 0.0, 2.001], [-2.001, 1.308, 2.001], [-4.002, 4.406, 4.002], [-6.003, 2.857, 4.002], [0.0, 4.406, 4.002], [-2.001, 2.857, 4.002], [-4.002, 0.0, 6.003], [-6.003, 1.308, 6.003], [0.0, 0.0, 6.003], [-2.001, 1.308, 6.003], [-8.001, 4.335, 7.864], [-4.008, 4.426, 8.036], [-2.045, 2.852, 8.032], [-5.962, 2.796, 8.091], [-0.024, 5.813, 9.66], [-3.949, 5.752, 10.007], [-1.878, 1.46, 10.236], [-6.028, 1.212, 10.208], [-0.073, 4.024, 11.174], [-3.882, 3.601, 11.638], [-2.169, 5.52, 12.216], [-6.175, 2.732, 12.262], [-1.518, 2.674, 12.692], [-5.372, 5.611, 12.747], [-3.972, 1.768, 12.891], [-7.878, 4.656, 12.965], [-7.755, 0.926, 14.126], [-3.778, 3.756, 14.212], [-1.204, 4.616, 14.235], [-5.217, 1.788, 14.256], [-2.982, 0.735, 14.739], [-6.989, 3.592, 14.798], [-1.544, 2.782, 15.908], [-5.548, 5.656, 15.902], [-3.354, 4.631, 16.477], [-7.365, 1.765, 16.469], [-0.803, 5.527, 16.522], [-4.806, 2.666, 16.567], [-3.123, 0.889, 17.837], [-7.141, 3.744, 17.834], [-4.59, 4.648, 17.928], [-0.594, 1.784, 17.919], [-2.387, 3.625, 18.461], [-6.391, 0.77, 18.452], [-0.925, 5.655, 19.608], [-4.924, 2.795, 19.616], [-2.72, 1.776, 20.152], [-6.716, 4.634, 20.134], [-0.187, 2.68, 20.23], [-4.175, 5.534, 20.235], [-2.518, 3.749, 21.543], [-6.493, 0.901, 21.502], [-3.962, 1.789, 21.618], [-7.951, 4.65, 21.58], [-1.776, 0.779, 22.161], [-5.755, 3.642, 22.161]]}, "structure_relaxed_in_r2scan": {"lattice_angstrom": [[0.0, 5.714, 0.0], [-8.004, 0.0, 0.0], [0.726, 1.131, 37.931]], "species": ["Ta", "Ta", "B", "Ta", "B", "Ta", "B", "Ta", "Ta", "P", "Ta", "Ta", "P", "P", "P", "Ga", "Ga", "In", "In", "P", "P", "Ga", "P", "Ga", "P", "P", "In", "P", "In", "Ga", "P", "Ga", "P", "P", "In", "P", "In", "Ga", "P", "Ga", "P", "P", "In", "P", "In", "Ga", "P", "Ga", "P", "P", "P", "In", "In", "Ga", "Ga", "P", "P", "P", "P", "Ta", "Ta", "Ta", "Ta", "B", "B", "Ta", "Ta", "B", "B", "Ta", "Ta", "Ta", "Ta", "B", "B", "Ta", "Ta", "Ta", "Ta", "B", "B", "Ta", "Ta", "Ta", "Ta", "B", "B", "Ta", "Ta", "Ta", "Ta", "B", "B", "Ta", "Ta"], "cartesian_positions_angstrom": [[-0.98, 1.674, -14.702], [-4.957, 4.533, -14.623], [-2.66, 3.509, -14.226], [-0.16, 4.418, -14.123], [-6.756, 0.654, -14.147], [-4.186, 1.506, -13.979], [-0.066, 0.69, -12.785], [-2.502, 5.433, -12.649], [-6.63, 2.507, -12.616], [-4.122, 3.467, -12.395], [-1.656, 2.54, -12.221], [-5.816, 5.475, -12.121], [-0.107, 4.364, -11.555], [-6.108, 1.538, -10.238], [-1.995, 1.271, -10.094], [-4.01, 5.735, -10.073], [-7.952, 5.849, -9.692], [-2.046, 2.856, -8.052], [-5.933, 2.841, -8.03], [-4.007, 4.459, -8.043], [-7.982, 4.338, -7.908], [-4.002, 0.0, -6.003], [-6.003, 1.308, -6.003], [0.0, 0.0, -6.003], [-2.001, 1.308, -6.003], [-4.002, 4.406, -4.002], [-6.003, 2.857, -4.002], [0.0, 4.406, -4.002], [-2.001, 2.857, -4.002], [-4.002, 0.0, -2.001], [-6.003, 1.308, -2.001], [0.0, 0.0, -2.001], [-2.001, 1.308, -2.001], [-4.002, 4.406, 0.0], [-6.003, 2.857, 0.0], [0.0, 4.406, 0.0], [-2.001, 2.857, 0.0], [-4.002, 0.0, 2.001], [-6.003, 1.308, 2.001], [0.0, 0.0, 2.001], [-2.001, 1.308, 2.001], [-4.002, 4.406, 4.002], [-6.003, 2.857, 4.002], [0.0, 4.406, 4.002], [-2.001, 2.857, 4.002], [-4.002, 0.0, 6.003], [-6.003, 1.308, 6.003], [0.0, 0.0, 6.003], [-2.001, 1.308, 6.003], [-8.005, 4.332, 7.855], [-4.013, 4.436, 8.037], [-2.05, 2.848, 8.05], [-5.967, 2.794, 8.114], [-0.048, 5.81, 9.669], [-3.958, 5.745, 10.034], [-1.885, 1.474, 10.26], [-6.044, 1.208, 10.207], [-0.126, 4.005, 11.147], [-3.941, 3.624, 11.664], [-2.246, 5.52, 12.223], [-6.221, 2.716, 12.257], [-1.507, 2.693, 12.764], [-5.406, 5.617, 12.772], [-3.984, 1.754, 12.872], [-7.856, 4.648, 12.932], [-7.791, 0.929, 14.102], [-3.827, 3.753, 14.217], [-1.214, 4.628, 14.232], [-5.239, 1.778, 14.268], [-2.986, 0.743, 14.745], [-7.018, 3.612, 14.8], [-1.56, 2.779, 15.908], [-5.545, 5.642, 15.91], [-3.321, 4.622, 16.442], [-7.333, 1.754, 16.433], [-0.777, 5.541, 16.521], [-4.782, 2.671, 16.58], [-3.132, 0.872, 17.821], [-7.15, 3.731, 17.806], [-4.606, 4.642, 17.938], [-0.602, 1.785, 17.92], [-2.36, 3.631, 18.449], [-6.382, 0.785, 18.448], [-0.892, 5.632, 19.591], [-4.875, 2.767, 19.598], [-2.659, 1.758, 20.118], [-6.647, 4.627, 20.108], [-0.109, 2.684, 20.222], [-4.12, 5.527, 20.243], [-2.485, 3.726, 21.496], [-6.462, 0.882, 21.467], [-3.938, 1.79, 21.632], [-7.928, 4.661, 21.589], [-1.714, 0.776, 22.138], [-5.707, 3.643, 22.14]]}}, {"contact_face": "(001)", "contact_strains_percent": [3.7, -1.3], "area_angstrom2": 68.6, "formula": "B20Ga19In19P44Ta48", "electron_barrier_eV": 0.87, "hole_barrier_eV": 0.87, "interface_energy_J_per_m2": 1.06, "depth_of_the_deepest_atom_whose_bonding_differs_from_the_bulks_angstrom": 4.0, "k_mesh": [6, 2, 1], "largest_force_eV_per_angstrom": 0.086, "relaxation_settled": true, "thickest_mixed_layer_angstrom": 0.0, "contact_atoms": 68, "contact_atoms_over_3.6_angstrom_from_the_semiconductors": 47, "structure_from_the_learned_potential": {"lattice_angstrom": [[0.0, 5.714, 0.0], [-12.006, 0.0, 0.0], [0.28, 1.987, 40.49]], "species": ["Ta", "Ta", "Ta", "Ta", "Ta", "Ta", "Ta", "Ta", "B", "B", "B", "B", "Ta", "Ta", "Ta", "Ta", "Ta", "Ta", "Ta", "Ta", "P", "P", "P", "P", "P", "P", "P", "Ga", "Ga", "In", "In", "In", "P", "P", "P", "Ga", "P", "Ga", "P", "Ga", "P", "P", "In", "P", "In", "P", "In", "Ga", "P", "Ga", "P", "Ga", "P", "P", "In", "P", "In", "P", "In", "Ga", "P", "Ga", "P", "Ga", "P", "P", "In", "P", "In", "P", "In", "Ga", "P", "Ga", "P", "Ga", "P", "P", "P", "P", "In", "In", "In", "Ga", "Ga", "Ga", "P", "P", "P", "P", "In", "P", "In", "In", "In", "Ga", "Ga", "P", "P", "P", "P", "P", "Ta", "Ta", "Ta", "Ta", "Ta", "Ta", "Ta", "Ta", "B", "B", "B", "B", "Ta", "Ta", "Ta", "Ta", "Ta", "Ta", "Ta", "Ta", "B", "B", "B", "B", "Ta", "Ta", "Ta", "Ta", "Ta", "Ta", "Ta", "Ta", "B", "B", "B", "B", "Ta", "Ta", "Ta", "Ta", "Ta", "Ta", "Ta", "Ta", "B", "B", "B", "B"], "cartesian_positions_angstrom": [[-7.97, 1.693, -14.829], [-6.063, 5.458, -14.832], [-5.053, 2.699, -14.83], [-8.981, 4.458, -14.813], [-2.954, 4.498, -14.78], [-0.062, 5.455, -14.756], [-1.98, 1.728, -14.751], [-11.099, 2.674, -14.734], [-6.991, 3.568, -13.491], [-4.043, 0.738, -13.76], [-1.021, 3.599, -13.409], [-10.002, 0.719, -13.721], [-8.893, 2.532, -12.412], [-5.975, 1.708, -12.439], [-8.04, 5.391, -12.413], [-5.06, 4.584, -12.429], [-2.197, 5.548, -12.363], [-11.019, 4.624, -12.346], [-3.041, 2.544, -12.312], [0.069, 1.663, -12.234], [-1.07, 3.67, -11.288], [-4.842, 2.822, -10.608], [-9.254, 4.394, -10.597], [-6.298, 5.612, -10.537], [-7.661, 1.509, -10.46], [-10.355, 2.514, -10.437], [-2.032, 1.255, -10.253], [-3.84, 5.231, -10.068], [-11.951, 5.672, -10.011], [-2.016, 2.809, -8.033], [-6.089, 2.848, -8.111], [-9.955, 2.966, -7.862], [-0.042, 4.441, -7.967], [-8.005, 4.506, -8.029], [-4.001, 4.351, -7.889], [-8.004, 0.0, -6.003], [-10.005, 1.308, -6.003], [-4.002, 0.0, -6.003], [-6.003, 1.308, -6.003], [0.0, 0.0, -6.003], [-2.001, 1.308, -6.003], [-8.004, 4.406, -4.002], [-10.005, 2.857, -4.002], [-4.002, 4.406, -4.002], [-6.003, 2.857, -4.002], [0.0, 4.406, -4.002], [-2.001, 2.857, -4.002], [-8.004, 0.0, -2.001], [-10.005, 1.308, -2.001], [-4.002, 0.0, -2.001], [-6.003, 1.308, -2.001], [0.0, 0.0, -2.001], [-2.001, 1.308, -2.001], [-8.004, 4.406, 0.0], [-10.005, 2.857, 0.0], [-4.002, 4.406, 0.0], [-6.003, 2.857, 0.0], [0.0, 4.406, 0.0], [-2.001, 2.857, 0.0], [-8.004, 0.0, 2.001], [-10.005, 1.308, 2.001], [-4.002, 0.0, 2.001], [-6.003, 1.308, 2.001], [0.0, 0.0, 2.001], [-2.001, 1.308, 2.001], [-8.004, 4.406, 4.002], [-10.005, 2.857, 4.002], [-4.002, 4.406, 4.002], [-6.003, 2.857, 4.002], [0.0, 4.406, 4.002], [-2.001, 2.857, 4.002], [-8.004, 0.0, 6.003], [-10.005, 1.308, 6.003], [-4.002, 0.0, 6.003], [-6.003, 1.308, 6.003], [0.0, 0.0, 6.003], [-2.001, 1.308, 6.003], [-12.003, 4.376, 7.955], [-4.033, 4.377, 7.962], [-7.981, 4.414, 8.018], [-2.022, 2.85, 7.994], [-9.984, 2.87, 8.012], [-6.008, 2.805, 8.079], [-11.973, 5.705, 9.895], [-7.975, 5.786, 9.949], [-4.071, 5.659, 9.939], [-2.027, 1.18, 9.925], [-10.003, 1.33, 10.033], [-5.984, 1.348, 10.194], [-0.002, 4.371, 11.821], [-1.989, 2.83, 11.773], [-4.142, 4.186, 11.823], [-10.075, 2.6, 12.27], [-7.948, 4.701, 12.401], [-6.085, 2.415, 12.714], [-3.463, 5.116, 13.807], [-0.561, 5.181, 13.991], [-10.141, 5.964, 14.063], [-1.253, 1.94, 14.082], [-6.787, 5.499, 14.626], [-9.638, 2.814, 14.932], [-3.871, 2.734, 14.949], [-2.659, 0.762, 15.912], [-11.666, 1.71, 15.949], [-1.73, 3.7, 15.964], [-5.812, 1.694, 15.997], [-8.671, 0.798, 16.044], [-10.788, 4.65, 16.067], [-4.841, 4.675, 16.09], [-7.676, 3.674, 16.131], [-3.735, 2.708, 17.085], [-0.734, 5.577, 17.388], [-9.74, 2.713, 17.197], [-6.739, 5.57, 17.552], [-1.812, 1.81, 18.387], [-2.779, 4.576, 18.412], [-4.696, 0.858, 18.429], [-10.716, 0.846, 18.435], [-11.704, 3.605, 18.436], [-8.784, 4.592, 18.46], [-5.674, 3.611, 18.461], [-7.799, 1.81, 18.465], [-3.726, 2.715, 19.906], [-9.748, 2.714, 19.902], [-6.726, 5.57, 19.432], [-0.751, 5.575, 19.366], [-8.69, 0.752, 20.866], [-2.66, 0.754, 20.844], [-4.781, 4.684, 20.86], [-10.815, 4.677, 20.857], [-5.778, 1.726, 20.859], [-11.794, 1.72, 20.856], [-7.699, 3.702, 20.866], [-1.688, 3.713, 20.848], [-6.741, 5.569, 22.32], [-0.73, 5.571, 22.335], [-9.752, 2.713, 21.825], [-3.724, 2.712, 21.811], [-11.674, 3.609, 23.3], [-5.673, 3.61, 23.264], [-7.807, 1.817, 23.273], [-1.792, 1.827, 23.285], [-8.795, 4.579, 23.278], [-2.773, 4.578, 23.28], [-10.7, 0.855, 23.295], [-4.688, 0.846, 23.266], [-9.755, 2.709, 24.776], [-3.722, 2.72, 24.742], [-0.734, 5.573, 24.24], [-6.739, 5.565, 24.235]]}, "structure_relaxed_in_r2scan": {"lattice_angstrom": [[0.0, 5.714, 0.0], [-12.006, 0.0, 0.0], [0.201, 2.064, 40.544]], "species": ["Ta", "Ta", "Ta", "Ta", "Ta", "Ta", "Ta", "Ta", "B", "B", "B", "B", "Ta", "Ta", "Ta", "Ta", "Ta", "Ta", "Ta", "Ta", "P", "P", "P", "P", "P", "P", "P", "Ga", "Ga", "In", "In", "In", "P", "P", "P", "Ga", "P", "Ga", "P", "Ga", "P", "P", "In", "P", "In", "P", "In", "Ga", "P", "Ga", "P", "Ga", "P", "P", "In", "P", "In", "P", "In", "Ga", "P", "Ga", "P", "Ga", "P", "P", "In", "P", "In", "P", "In", "Ga", "P", "Ga", "P", "Ga", "P", "P", "P", "P", "In", "In", "In", "Ga", "Ga", "Ga", "P", "P", "P", "P", "In", "P", "In", "In", "In", "Ga", "Ga", "P", "P", "P", "P", "P", "Ta", "Ta", "Ta", "Ta", "Ta", "Ta", "Ta", "Ta", "B", "B", "B", "B", "Ta", "Ta", "Ta", "Ta", "Ta", "Ta", "Ta", "Ta", "B", "B", "B", "B", "Ta", "Ta", "Ta", "Ta", "Ta", "Ta", "Ta", "Ta", "B", "B", "B", "B", "Ta", "Ta", "Ta", "Ta", "Ta", "Ta", "Ta", "Ta", "B", "B", "B", "B"], "cartesian_positions_angstrom": [[-7.933, 1.706, -14.861], [-6.026, 5.471, -14.868], [-5.0, 2.702, -14.868], [-8.957, 4.486, -14.845], [-2.937, 4.524, -14.814], [-0.035, 5.472, -14.809], [-1.943, 1.754, -14.798], [-11.029, 2.696, -14.801], [-6.967, 3.582, -13.538], [-4.0, 0.745, -13.743], [-0.994, 3.639, -13.482], [-9.969, 0.732, -13.736], [-8.895, 2.489, -12.42], [-5.964, 1.718, -12.496], [-7.992, 5.356, -12.409], [-5.005, 4.569, -12.454], [-2.162, 5.557, -12.355], [-10.964, 4.66, -12.424], [-3.008, 2.563, -12.352], [0.134, 1.677, -12.318], [-1.002, 3.652, -11.342], [-4.866, 2.783, -10.619], [-9.319, 4.355, -10.613], [-6.34, 5.555, -10.534], [-7.528, 1.635, -10.47], [-10.322, 2.335, -10.406], [-2.272, 1.247, -10.179], [-3.958, 5.275, -9.97], [-12.098, 5.755, -10.087], [-2.001, 2.815, -8.025], [-6.132, 2.855, -8.075], [-9.982, 2.991, -7.86], [-0.057, 4.488, -8.036], [-8.021, 4.518, -8.009], [-4.023, 4.306, -7.853], [-8.004, 0.0, -6.003], [-10.005, 1.308, -6.003], [-4.002, 0.0, -6.003], [-6.003, 1.308, -6.003], [0.0, 0.0, -6.003], [-2.001, 1.308, -6.003], [-8.004, 4.406, -4.002], [-10.005, 2.857, -4.002], [-4.002, 4.406, -4.002], [-6.003, 2.857, -4.002], [0.0, 4.406, -4.002], [-2.001, 2.857, -4.002], [-8.004, 0.0, -2.001], [-10.005, 1.308, -2.001], [-4.002, 0.0, -2.001], [-6.003, 1.308, -2.001], [0.0, 0.0, -2.001], [-2.001, 1.308, -2.001], [-8.004, 4.406, 0.0], [-10.005, 2.857, 0.0], [-4.002, 4.406, 0.0], [-6.003, 2.857, 0.0], [0.0, 4.406, 0.0], [-2.001, 2.857, 0.0], [-8.004, 0.0, 2.001], [-10.005, 1.308, 2.001], [-4.002, 0.0, 2.001], [-6.003, 1.308, 2.001], [0.0, 0.0, 2.001], [-2.001, 1.308, 2.001], [-8.004, 4.406, 4.002], [-10.005, 2.857, 4.002], [-4.002, 4.406, 4.002], [-6.003, 2.857, 4.002], [0.0, 4.406, 4.002], [-2.001, 2.857, 4.002], [-8.004, 0.0, 6.003], [-10.005, 1.308, 6.003], [-4.002, 0.0, 6.003], [-6.003, 1.308, 6.003], [0.0, 0.0, 6.003], [-2.001, 1.308, 6.003], [-11.986, 4.366, 7.945], [-4.01, 4.375, 7.981], [-7.958, 4.395, 8.006], [-2.004, 2.842, 8.007], [-9.966, 2.862, 8.013], [-5.982, 2.794, 8.082], [-11.935, 5.682, 9.896], [-7.938, 5.73, 9.961], [-4.031, 5.65, 9.981], [-1.987, 1.17, 9.928], [-9.955, 1.299, 10.017], [-5.952, 1.331, 10.185], [0.044, 4.287, 11.78], [-1.99, 2.81, 11.785], [-4.059, 4.271, 11.939], [-10.081, 2.56, 12.242], [-8.044, 4.741, 12.48], [-6.088, 2.55, 12.618], [-3.168, 5.138, 13.902], [-0.478, 5.129, 13.926], [-10.1, 6.042, 14.064], [-1.446, 1.752, 14.087], [-6.838, 5.598, 14.629], [-9.667, 2.868, 14.911], [-3.921, 2.841, 14.999], [-2.799, 0.898, 16.092], [-11.77, 1.756, 15.953], [-1.728, 3.786, 15.978], [-5.861, 1.782, 16.026], [-8.721, 0.889, 16.079], [-10.816, 4.71, 16.06], [-4.891, 4.785, 16.108], [-7.701, 3.759, 16.158], [-3.802, 2.843, 17.152], [-0.788, 5.666, 17.367], [-9.794, 2.781, 17.207], [-6.788, 5.675, 17.565], [-1.81, 1.906, 18.449], [-2.811, 4.684, 18.47], [-4.734, 0.963, 18.475], [-10.763, 0.93, 18.478], [-11.758, 3.712, 18.458], [-8.837, 4.686, 18.489], [-5.736, 3.73, 18.489], [-7.825, 1.904, 18.508], [-3.77, 2.814, 19.89], [-9.792, 2.802, 19.877], [-6.777, 5.665, 19.47], [-0.784, 5.659, 19.435], [-8.765, 0.855, 20.89], [-2.733, 0.859, 20.876], [-4.797, 4.755, 20.899], [-10.832, 4.747, 20.89], [-5.829, 1.822, 20.895], [-11.83, 1.82, 20.887], [-7.748, 3.787, 20.888], [-1.724, 3.795, 20.878], [-6.785, 5.658, 22.3], [-0.785, 5.665, 22.3], [-9.795, 2.801, 21.889], [-3.77, 2.807, 21.883], [-11.756, 3.714, 23.304], [-5.745, 3.707, 23.292], [-7.824, 1.888, 23.29], [-1.807, 1.906, 23.301], [-8.843, 4.668, 23.298], [-2.826, 4.677, 23.294], [-10.746, 0.93, 23.304], [-4.724, 0.931, 23.301], [-9.802, 2.796, 24.729], [-3.762, 2.808, 24.728], [-0.784, 5.664, 24.301], [-6.782, 5.651, 24.289]]}}], "notes_on_the_results": {"notes": ["in cells 1 and 2 the two interfaces together are rich in the semiconductor's anions, as the search could choose among a face's endings and add atoms; a real contact with fewer to draw on could have another barrier", "the search could add or remove atoms at the chemical potentials given, as if from a reservoir, and the interface energy includes what that gained; had the two crystals been their only source, with pure elements left over or the alloy's proportions shifted, the same cells would give 1.49 J/m², or less if those elements reacted in turn"]}, "run_times": ["structure search with the learned potential PET-MAD, 5 runs (95 to 198 atoms): 674 to 975 s each on 16 vCPUs (AMD EPYC, Intel Xeon).", "r²SCAN relaxation in our DFT code, 2 runs (95 to 150 atoms): 147 to 259 s each on 16 vCPUs (AMD EPYC).", "r²SCAN single point in our DFT code (95 atoms): 824 s on 16 vCPUs (Intel Xeon).", "r²SCAN single point in our DFT code (150 atoms): 156 s on 16 vCPUs (AMD EPYC)."]}